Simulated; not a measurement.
{"formula": "TaSb2", "space_group": "I4/mcm", "property": "electric field gradients and quadrupole couplings", "method": {"name": "r²SCAN", "program": "dft", "known_error": "In our tests on 74 crystals, 83 quadrupole couplings of various elements lay typically 10% from the measured ones, and within 25% four times in five, though small ones can be far off."}, "notes": ["The gradients are for atoms at rest. Vzz is the tensor's principal value of largest size. A coupling is the size of eQVzz/h, for the isotope's tabulated quadrupole moment Q (Stone, IAEA, INDC(NDS)-0833, 2021).", "Spin–orbit coupling is left out, which can move the gradients at and beside Ta and Sb. In our tests it moved some heavy elements' by next to nothing, and Bi's in Bi₂Se₃ by over half."], "caution": "Some of these results are doubtful; see the notes after them.", "structure": {"cell": {"a": 6.731, "c": 5.844}, "sites": [["Ta", "4a", 0, 0, 0.25], ["Sb", "8h", 0.1515, 0.6515, 0]], "relaxed_in": "r²SCAN", "starting_structure": "a calculated one from the Alexandria database"}, "values": {"sites": {"Ta": {"Vzz_1e21_V_per_m2": -18.0, "asymmetry": 0.0, "isotope": "181Ta", "quadrupole_coupling_size_MHz": 1384, "highest_NQR_line_MHz": 296}, "Sb": {"Vzz_1e21_V_per_m2": 11.3, "asymmetry": 0.9, "Vzz_axis": "at right angles to c (towards a neighbouring Sb)", "isotope": "121Sb", "quadrupole_coupling_size_MHz": 148, "highest_NQR_line_MHz": 39.9}}}, "ground_state": {"method": "r²SCAN", "program": "dft", "energy_above_hull_meV_per_atom": 115, "magnetic_order": "none"}, "notes_on_the_results": {"notes": ["By Löwdin's projections, Sb's p orbital along the axis of Vzz holds 1.03 electrons, and the two across it 1.16 each on average. These counts move charge from anions to cations, so they compare only between sites with like neighbours, and to about 0.03 electron. In our tests an imbalance of under 0.2 electron followed the gradient poorly.", "At Ta, a coarser mesh of k-points may change the gradient by up to a quarter, or by 0.04 × 10²¹ V/m² where it is small.", "Where the asymmetry is near 1, Vzz's sign and axis say little.", "The remaining notes are on the crystal's structure and ground state.", "The crystal lies 115 meV per atom above another structure of this formula, one from the Materials Project in space group C2/m."]}, "run_times": {"this_property": ["r²SCAN single point with electric field gradients (6 atoms, 2,916 k-points): 9 s on 16 vCPUs (Intel Xeon).", "r²SCAN single point with electric field gradients (6 atoms, 1,372 k-points): 26 s on 4 vCPUs (Intel Xeon).", "r²SCAN single point (6 atoms, 9×9×9 k-mesh): 22 s on 4 vCPUs (Intel Xeon).", "Together these used 5.6 vCPU-minutes."]}}